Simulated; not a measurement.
{"formula": "Y2(SO4)3", "space_group": "R-3c", "property": "electric field gradients and quadrupole couplings", "method": {"name": "r²SCAN", "program": "dft", "known_error": "In our tests on 74 crystals, 83 quadrupole couplings of various elements lay typically 10% from the measured ones, and within 25% four times in five, though small ones can be far off."}, "notes": ["The gradients are for atoms at rest. Vzz is the tensor's principal value of largest size. A coupling is the size of eQVzz/h, for the isotope's tabulated quadrupole moment Q (Stone, IAEA, INDC(NDS)-0833, 2021). A site's number counts its element's sites in the structure's order.", "The remaining notes are on the crystal's structure and ground state.", "The gap in r²SCAN is typically 20 to 30% too narrow, by our tests."], "values": {"sites": {"Y": {"Vzz_1e21_V_per_m2": 1.21, "asymmetry": 0.0}, "S": {"Vzz_1e21_V_per_m2": 0.59, "asymmetry": 0.14, "isotope": "33S", "quadrupole_coupling_size_MHz": 0.989, "highest_NQR_line_MHz": 0.496}, "O1": {"Vzz_1e21_V_per_m2": 14.0, "asymmetry": 0.01, "Vzz_axis": "towards a neighbouring S", "isotope": "17O", "quadrupole_coupling_size_MHz": 8.64, "highest_NQR_line_MHz": 2.59}, "O2": {"Vzz_1e21_V_per_m2": 14.0, "asymmetry": 0.01, "Vzz_axis": "towards a neighbouring S", "isotope": "17O", "quadrupole_coupling_size_MHz": 8.64, "highest_NQR_line_MHz": 2.59}}}, "structure": {"cell": {"a": 9.215, "c": 23.733}, "sites": [["Y", "12c", 0, 0, 0.1433], ["S", "18e", 0.2844, 0, 0.25], ["O", "36f", 0.0278, 0.207, 0.2], ["O", "36f", 0.0308, 0.2158, 0.908]], "relaxed_in": "r²SCAN", "starting_structure": "a calculated one from the Materials Cloud three-dimensional crystals database, as copied in the data set Massive Atomic Diversity"}, "ground_state": {"method": "r²SCAN", "program": "dft", "energy_above_hull_meV_per_atom": 0, "magnetic_order": "none"}, "notes_on_the_results": {"notes": ["By Löwdin's projections, O1's p orbital along the axis of Vzz holds 1.45 electrons, and the two across it 1.79 each on average; O2's p orbital along the axis of Vzz holds 1.45 electrons, and the two across it 1.79 each on average. These counts move charge from anions to cations, so they compare only between sites with like neighbours, and to about 0.03 electron. In our tests such counts followed large changes of a gradient, but not always those of about 10%."]}, "run_times": {"this_property": ["r²SCAN single point with electric field gradients (34 atoms, 4×4×4 k-mesh): 9 s on 16 vCPUs (AMD EPYC).", "r²SCAN single point (34 atoms, 4×4×4 k-mesh): 10 s on 16 vCPUs (AMD EPYC).", "Together these used 5.1 vCPU-minutes."]}}